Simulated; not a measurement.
{"material": "amorphous Ca₀.₆Al₀.₄O₁.₂ on monolayer MoTe₂", "family": "amorphous insulators on monolayer channels", "design": {"channel": "MoTe2", "host": "Ca", "guest": "Al", "share": 0.4, "nitrogen": 0}, "what": "one periodic stack of amorphous Ca₀.₆Al₀.₄O₁.₂ and monolayer MoTe₂, with two interfaces", "formula": "Al30Ca45Mo12H8O94Te24", "method": "A stack is periodic, with one perfect trigonal prismatic sheet of 12 formula units between the two faces of a film of the insulator. The film was melted and quenched alone by the learned potential PET-MAD, with every mass set to 25 u, and four hydrogens on each face, which extra anions balance (two H₂O in an oxide). Restraints kept it within 21 Å, the anions apart, and each hydrogen on an anion near its face. That potential, with D3's dispersion, laid the sheet on the film and set the stack's height. Then r²SCAN+rVV10 relaxed its atoms for up to about eight steps at Γ, and r²SCAN at one other k-point lined up the sheet and the film's middle by the potentials at their atoms. The insulator's edges are medians over 6 cells of the glass alone, which PET-MAD quenched and r²SCAN relaxed. They are from PBE0 with 1/ε∞ of exact exchange, in one snapshot of PET-MAD's zero-point and 300 K vibrations. The sheet is cut from the 2H crystal, as r²SCAN+rVV10 relaxes that. Its edges are the free sheet's in HSE06, each moved as spin–orbit coupling moves r²SCAN's. The code is our DFT code, but for the crystal, the spin–orbit shifts and the glass's ε∞, which are VASP's.", "check_against_measurements": {"summary": "This method failed its check, against 20 barriers for holes by photoemission on MoS₂ and WS₂ of one or more layers. A change of insulator was 1.31 eV off (root mean square), where 0.5 was allowed and predicting no change gives 1.28. The values were 1.0 eV off, and the worst, one each of TiO₂ and ZnO, 2.5 eV. Three changes of channel on silica were 0.95 eV off, against 0.57. Six conduction edges by internal photoemission were from 0.4 eV too low to 1.4 eV too high. These figures are from before hydrogen was tethered to the anions in the melt. The channel's gap, which the barrier for electrons subtracts, is unchecked, as are the density, the permittivity and the bonds.", "properties": {}}, "caveats": ["The barriers rest on the dipoles of the film's faces, which the potential and the assumed amount of hydrogen set, and the standard errors leave that out. The potential feels no long-range field, and nothing keeps a film unpolarised. So a stack's barriers are for the film's middle, between faces whose own can differ by 2 eV. An insulator that is grown on a sheet may meet it quite differently, and its screening of the sheet's gap isn't included.", "A stack has a gap if r²SCAN gives it over 0.3 eV at its one k-point. The others are averaged in, and the mean is unsound if they are the majority.", "By our own rule, a cell is partly crystallised if its cations' strongest Bragg peak is over half a perfect crystal's. Glassy ones have 0.15 to 0.4 of it, and some lie between.", "The hybrid's gaps of these glasses can miss those of real films by about 2 eV either way. Silica's is 9.9 eV against a measured 8.9 (Afanas'ev and Stesmans, 2000).", "The quick quench leaves defects in some films, such as molecules of water, or silicon with under four anions."], "this_stack": {"electron_barrier_ev": 2.326, "hole_barrier_ev": 2.291, "r2scan_gap_at_one_k_point_ev": 1.446}, "mean_of_all_stacks": {"electron_barrier_ev": 2.699, "hole_barrier_ev": 1.922, "percent_with_a_gap": 100.0}, "partly_crystallised": false, "strongest_bragg_peak_of_the_cations": 0.165, "closest_pair_across_without_hydrogen": {"atoms": "Te–O", "angstrom": 2.87}, "hydrogens_on_no_anion": 0, "oxygens_with_two_or_more_hydrogens": 0, "quench_ps": 13.8, "structure_from_learned_potential": {"lattice_angstrom": [[12.271, 0.0, 0.0], [-6.135, 10.627, 0.0], [0.0, 0.0, 27.0]], "sites_fractional": [["Mo", 0.1735, 0.6686, 0.0532], ["Te", 0.8392, 0.3362, 0.9861], ["Te", 0.8384, 0.3355, 0.1195], ["Mo", 0.3384, 0.0005, 0.0533], ["Te", 0.0054, 0.6688, 0.9866], ["Te", 0.0052, 0.6681, 0.1183], ["Mo", 0.169, 0.1661, 0.0535], ["Te", 0.8386, 0.8334, 0.9861], ["Te", 0.8378, 0.8349, 0.1189], ["Mo", 0.3378, 0.5027, 0.0529], ["Te", 0.0015, 0.1656, 0.9871], ["Te", 0.0006, 0.1655, 0.1188], ["Mo", 0.5027, 0.8358, 0.053], ["Te", 0.172, 0.5018, 0.9861], ["Te", 0.1724, 0.502, 0.1199], ["Mo", 0.508, 0.3348, 0.0527], ["Te", 0.1705, 0.0009, 0.9874], ["Te", 0.1715, 0.0012, 0.1201], ["Mo", 0.6721, 0.6676, 0.053], ["Te", 0.3387, 0.3343, 0.9875], ["Te", 0.3395, 0.3344, 0.1175], ["Mo", 0.8353, 0.9987, 0.052], ["Te", 0.5055, 0.6703, 0.9872], ["Te", 0.5053, 0.6692, 0.1196], ["Mo", 0.6721, 0.1697, 0.0524], ["Te", 0.3376, 0.8343, 0.9857], ["Te", 0.3374, 0.8345, 0.1205], ["Mo", 0.8374, 0.5012, 0.0529], ["Te", 0.5048, 0.167, 0.9857], ["Te", 0.5058, 0.168, 0.1194], ["Mo", 0.0047, 0.8354, 0.0535], ["Te", 0.6718, 0.5014, 0.9861], ["Te", 0.6724, 0.5015, 0.12], ["Mo", 0.0055, 0.3359, 0.053], ["Te", 0.6698, 0.0003, 0.9857], ["Te", 0.6701, 0.003, 0.1177], ["Al", 0.9097, 0.026, 0.6398], ["O", 0.1391, 0.5959, 0.2431], ["O", 0.9593, 0.4204, 0.8089], ["Ca", 0.058, 0.2557, 0.4085], ["O", 0.0634, 0.7004, 0.8221], ["Al", 0.4925, 0.636, 0.5222], ["O", 0.9517, 0.0867, 0.8296], ["Al", 0.2603, 0.1342, 0.4923], ["O", 0.4347, 0.8483, 0.4177], ["O", 0.5633, 0.5342, 0.7853], ["Ca", 0.2951, 0.8382, 0.6365], ["O", 0.0106, 0.074, 0.3639], ["O", 0.4175, 0.4023, 0.7042], ["Al", 0.5373, 0.9868, 0.3874], ["O", 0.6153, 0.9877, 0.3326], ["Al", 0.736, 0.1011, 0.7145], ["O", 0.1567, 0.2975, 0.8808], ["O", 0.9226, 0.5643, 0.4124], ["Ca", 0.8961, 0.7201, 0.8001], ["Ca", 0.9384, 0.8329, 0.3401], ["O", 0.5142, 0.4144, 0.6089], ["O", 0.3554, 0.8254, 0.7221], ["O", 0.4667, 0.9729, 0.8719], ["O", 0.813, 0.7453, 0.5749], ["Ca", 0.401, 0.426, 0.2339], ["O", 0.4821, 0.5051, 0.8957], ["O", 0.2765, 0.3761, 0.7878], ["Al", 0.6858, 0.3974, 0.2723], ["Al", 0.3922, 0.0217, 0.5414], ["Ca", 0.4739, 0.0186, 0.286], ["O", 0.9798, 0.1425, 0.5936], ["O", 0.8821, 0.5469, 0.5534], ["Al", 0.2985, 0.6631, 0.7174], ["Ca", 0.9242, 0.2784, 0.6261], ["O", 0.3148, 0.1117, 0.8686], ["O", 0.2866, 0.0132, 0.5875], ["O", 0.9575, 0.6773, 0.3145], ["O", 0.4429, 0.056, 0.3721], ["Ca", 0.7139, 0.4786, 0.4305], ["O", 0.7876, 0.8254, 0.8047], ["O", 0.5521, 0.6903, 0.5819], ["Ca", 0.7113, 0.3378, 0.5481], ["Ca", 0.4609, 0.2531, 0.3414], ["Ca", 0.9847, 0.4654, 0.4753], ["Ca", 0.0782, 0.1566, 0.2885], ["O", 0.3198, 0.0263, 0.4831], ["Ca", 0.0487, 0.0053, 0.432], ["O", 0.77, 0.88, 0.642], ["Ca", 0.1534, 0.871, 0.8719], ["O", 0.1251, 0.4665, 0.423], ["O", 0.9673, 0.9496, 0.2666], ["O", 0.8111, 0.7032, 0.2242], ["Ca", 0.1945, 0.302, 0.7008], ["Al", 0.8965, 0.5393, 0.3469], ["O", 0.9956, 0.8398, 0.7322], ["O", 0.7122, 0.9431, 0.552], ["Ca", 0.3078, 0.4919, 0.8592], ["O", 0.1478, 0.3788, 0.3329], ["O", 0.6009, 0.4751, 0.2591], ["Al", 0.495, 0.4047, 0.5457], ["Ca", 0.0211, 0.3923, 0.2503], ["Ca", 0.6288, 0.6939, 0.8632], ["Al", 0.1074, 0.488, 0.3596], ["Ca", 0.9482, 0.4699, 0.7221], ["O", 0.0682, 0.4001, 0.6794], ["O", 0.3429, 0.3327, 0.3074], ["O", 0.7877, 0.5225, 0.7688], ["O", 0.4038, 0.6077, 0.7297], ["Al", 0.0897, 0.5713, 0.8165], ["Al", 0.7632, 0.761, 0.4503], ["Al", 0.1707, 0.4952, 0.6323], ["O", 0.0663, 0.846, 0.4075], ["O", 0.872, 0.7106, 0.4815], ["O", 0.872, 0.1104, 0.6846], ["O", 0.0202, 0.9702, 0.6462], ["O", 0.0718, 0.501, 0.5843], ["O", 0.7447, 0.6703, 0.3985], ["Al", 0.9969, 0.7096, 0.4437], ["Ca", 0.4666, 0.5636, 0.6469], ["O", 0.1228, 0.704, 0.4727], ["Al", 0.2737, 0.6617, 0.2797], ["O", 0.2304, 0.6382, 0.3443], ["Ca", 0.7316, 0.3222, 0.8003], ["O", 0.8919, 0.1767, 0.2761], ["Ca", 0.6186, 0.0418, 0.5951], ["O", 0.9625, 0.4435, 0.3329], ["Ca", 0.5296, 0.1794, 0.4538], ["O", 0.2919, 0.9422, 0.8033], ["O", 0.5185, 0.3327, 0.415], ["Al", 0.3147, 0.4544, 0.3269], ["O", 0.3697, 0.5767, 0.2791], ["O", 0.7116, 0.8868, 0.2255], ["O", 0.7672, 0.2611, 0.722], ["Al", 0.8789, 0.9323, 0.8556], ["O", 0.5866, 0.2309, 0.283], ["Ca", 0.265, 0.8791, 0.4176], ["Al", 0.6576, 0.5118, 0.7368], ["O", 0.6023, 0.0656, 0.678], ["Al", 0.416, 0.4798, 0.7579], ["O", 0.6285, 0.7187, 0.4853], ["Al", 0.4708, 0.3264, 0.664], ["O", 0.3827, 0.2508, 0.5269], ["O", 0.2744, 0.6481, 0.652], ["Al", 0.7083, 0.8119, 0.5841], ["O", 0.2865, 0.2134, 0.6463], ["O", 0.1205, 0.7501, 0.5887], ["O", 0.755, 0.1963, 0.864], ["O", 0.9179, 0.2302, 0.4836], ["Ca", 0.3345, 0.6398, 0.4178], ["Ca", 0.1594, 0.7993, 0.749], ["Ca", 0.204, 0.2504, 0.5786], ["Ca", 0.9617, 0.2683, 0.8545], ["O", 0.2083, 0.5974, 0.858], ["Ca", 0.3563, 0.7878, 0.829], ["O", 0.9449, 0.5938, 0.6599], ["O", 0.6709, 0.6365, 0.6992], ["Al", 0.0988, 0.9826, 0.7031], ["O", 0.3889, 0.681, 0.4991], ["O", 0.6393, 0.0663, 0.4387], ["Al", 0.7963, 0.6216, 0.5365], ["Ca", 0.8061, 0.0019, 0.3629], ["O", 0.7292, 0.4427, 0.339], ["O", 0.7032, 0.9955, 0.7624], ["O", 0.1691, 0.3185, 0.2266], ["Ca", 0.2377, 0.6996, 0.5358], ["Al", 0.9992, 0.5952, 0.6007], ["O", 0.7565, 0.3218, 0.4635], ["Ca", 0.5569, 0.8827, 0.49], ["Ca", 0.9032, 0.0597, 0.5177], ["O", 0.5272, 0.1694, 0.7972], ["O", 0.9937, 0.8904, 0.8637], ["Ca", 0.5547, 0.8003, 0.2845], ["O", 0.753, 0.8977, 0.8949], ["O", 0.7351, 0.263, 0.6183], ["Ca", 0.6116, 0.7642, 0.753], ["Ca", 0.0666, 0.8958, 0.5719], ["Al", 0.4186, 0.063, 0.8382], ["Ca", 0.4409, 0.0333, 0.7335], ["Ca", 0.6231, 0.5837, 0.3347], ["Al", 0.7921, 0.2037, 0.4443], ["O", 0.3882, 0.8187, 0.2686], ["Ca", 0.6494, 0.975, 0.8472], ["Al", 0.8159, 0.8385, 0.2516], ["Al", 0.6514, 0.2472, 0.6743], ["Ca", 0.1737, 0.1702, 0.8195], ["O", 0.8541, 0.2011, 0.3865], ["O", 0.4747, 0.1756, 0.6608], ["O", 0.4183, 0.4749, 0.5173], ["Ca", 0.9724, 0.6357, 0.2384], ["O", 0.6221, 0.3762, 0.6965], ["O", 0.5129, 0.7547, 0.8268], ["O", 0.2226, 0.2004, 0.4415], ["Ca", 0.3896, 0.3935, 0.4395], ["O", 0.7298, 0.7912, 0.3091], ["O", 0.108, 0.0559, 0.5197], ["O", 0.5506, 0.1372, 0.5364], ["O", 0.6515, 0.4816, 0.52], ["O", 0.1616, 0.6098, 0.7548], ["O", 0.8293, 0.4274, 0.2464], ["Al", 0.3162, 0.0922, 0.6426], ["O", 0.4108, 0.8929, 0.56], ["O", 0.4126, 0.5287, 0.3782], ["Ca", 0.8564, 0.7287, 0.6648], ["O", 0.8406, 0.9253, 0.4438], ["Ca", 0.8951, 0.0013, 0.755], ["Ca", 0.7792, 0.2502, 0.3203], ["O", 0.2383, 0.9744, 0.6883], ["O", 0.2573, 0.4227, 0.62], ["O", 0.1111, 0.1073, 0.7382], ["H", 0.1417, 0.2795, 0.1946], ["H", 0.7171, 0.9178, 0.1924], ["H", 0.8436, 0.1099, 0.2529], ["H", 0.7334, 0.6239, 0.2315], ["H", 0.6977, 0.1853, 0.8903], ["H", 0.3454, 0.1619, 0.8981], ["H", 0.1494, 0.2621, 0.9132], ["H", 0.4935, 0.4407, 0.8802]]}, "structure_after_r2scan": {"lattice_angstrom": [[12.271, 0.0, 0.0], [-6.135, 10.627, 0.0], [0.0, 0.0, 27.0]], "sites_fractional": [["Mo", 0.1719, 0.6612, 0.0517], ["Te", 0.8375, 0.3298, 0.9841], ["Te", 0.8369, 0.3281, 0.1183], ["Mo", 0.3354, 0.9928, 0.0515], ["Te", 0.0034, 0.6625, 0.9857], ["Te", 0.003, 0.6604, 0.1169], ["Mo", 0.1683, 0.1589, 0.0521], ["Te", 0.837, 0.8266, 0.9835], ["Te", 0.8345, 0.8276, 0.1178], ["Mo", 0.3344, 0.4933, 0.051], ["Te", 0.9979, 0.157, 0.986], ["Te", 0.9972, 0.1576, 0.1165], ["Mo", 0.4994, 0.8301, 0.0511], ["Te", 0.1697, 0.4953, 0.9841], ["Te", 0.1696, 0.4941, 0.1184], ["Mo", 0.5051, 0.3289, 0.0507], ["Te", 0.1678, 0.9931, 0.986], ["Te", 0.1702, 0.9945, 0.1192], ["Mo", 0.6713, 0.6608, 0.0509], ["Te", 0.3355, 0.3257, 0.9852], ["Te", 0.3379, 0.3274, 0.1165], ["Mo", 0.8298, 0.9887, 0.0502], ["Te", 0.5023, 0.6635, 0.9857], ["Te", 0.5027, 0.6617, 0.1171], ["Mo", 0.6713, 0.163, 0.0506], ["Te", 0.3334, 0.8271, 0.9834], ["Te", 0.3349, 0.8278, 0.1192], ["Mo", 0.8343, 0.4928, 0.0514], ["Te", 0.5028, 0.1603, 0.9843], ["Te", 0.5039, 0.1616, 0.1175], ["Mo", 0.002, 0.8293, 0.0526], ["Te", 0.6706, 0.4946, 0.9837], ["Te", 0.6695, 0.4944, 0.1183], ["Mo", 0.003, 0.3297, 0.051], ["Te", 0.6668, 0.9935, 0.9833], ["Te", 0.6666, 0.9957, 0.1164], ["Al", 0.9108, 0.0281, 0.6405], ["O", 0.1392, 0.5969, 0.2437], ["O", 0.9605, 0.4222, 0.8099], ["Ca", 0.0574, 0.2581, 0.4081], ["O", 0.0636, 0.7023, 0.8213], ["Al", 0.4937, 0.6385, 0.5228], ["O", 0.9529, 0.0852, 0.8311], ["Al", 0.2606, 0.136, 0.493], ["O", 0.4345, 0.85, 0.4188], ["O", 0.5638, 0.5355, 0.786], ["Ca", 0.2973, 0.8414, 0.6365], ["O", 0.0117, 0.0755, 0.364], ["O", 0.4187, 0.4027, 0.705], ["Al", 0.5377, 0.9883, 0.3885], ["O", 0.6145, 0.9874, 0.3334], ["Al", 0.7368, 0.1018, 0.7152], ["O", 0.1568, 0.3016, 0.8808], ["O", 0.9227, 0.5666, 0.413], ["Ca", 0.8953, 0.7201, 0.8005], ["Ca", 0.9388, 0.835, 0.341], ["O", 0.5166, 0.4158, 0.6096], ["O", 0.3575, 0.8266, 0.7233], ["O", 0.4659, 0.9717, 0.871], ["O", 0.8134, 0.7483, 0.5755], ["Ca", 0.3994, 0.4251, 0.234], ["O", 0.4808, 0.5044, 0.8961], ["O", 0.2767, 0.3793, 0.788], ["Al", 0.6833, 0.3972, 0.2731], ["Al", 0.3934, 0.0247, 0.5418], ["Ca", 0.4727, 0.0194, 0.288], ["O", 0.9804, 0.1451, 0.5945], ["O", 0.8833, 0.5503, 0.5542], ["Al", 0.2991, 0.6642, 0.7175], ["Ca", 0.925, 0.2805, 0.6278], ["O", 0.3154, 0.1125, 0.8688], ["O", 0.2864, 0.0137, 0.5877], ["O", 0.9532, 0.6773, 0.3145], ["O", 0.444, 0.0586, 0.3732], ["Ca", 0.7139, 0.4806, 0.4315], ["O", 0.7874, 0.8263, 0.8051], ["O", 0.5527, 0.6932, 0.5827], ["Ca", 0.7129, 0.3405, 0.5489], ["Ca", 0.4596, 0.2556, 0.3421], ["Ca", 0.9855, 0.467, 0.4755], ["Ca", 0.0812, 0.1575, 0.2889], ["O", 0.321, 0.0289, 0.4836], ["Ca", 0.0493, 0.0075, 0.4327], ["O", 0.7707, 0.8824, 0.6435], ["Ca", 0.1546, 0.8719, 0.8708], ["O", 0.1256, 0.4688, 0.4229], ["O", 0.9715, 0.9501, 0.2666], ["O", 0.811, 0.7042, 0.2239], ["Ca", 0.1951, 0.3038, 0.701], ["Al", 0.8952, 0.5406, 0.3477], ["O", 0.996, 0.8426, 0.7328], ["O", 0.7135, 0.9461, 0.5533], ["Ca", 0.3084, 0.4964, 0.8588], ["O", 0.1461, 0.3814, 0.3319], ["O", 0.597, 0.4735, 0.26], ["Al", 0.4961, 0.4063, 0.5464], ["Ca", 0.0263, 0.393, 0.2525], ["Ca", 0.6278, 0.6911, 0.8618], ["Al", 0.1081, 0.4917, 0.3598], ["Ca", 0.9499, 0.4718, 0.7228], ["O", 0.0709, 0.4029, 0.6805], ["O", 0.3364, 0.3288, 0.3069], ["O", 0.7881, 0.5229, 0.7693], ["O", 0.4046, 0.6085, 0.729], ["Al", 0.0904, 0.5735, 0.8172], ["Al", 0.764, 0.7641, 0.4509], ["Al", 0.1716, 0.4969, 0.6328], ["O", 0.0666, 0.848, 0.4078], ["O", 0.8729, 0.7136, 0.4821], ["O", 0.8742, 0.1126, 0.6858], ["O", 0.0218, 0.9728, 0.6464], ["O", 0.0706, 0.501, 0.5853], ["O", 0.7462, 0.6737, 0.3989], ["Al", 0.9973, 0.7121, 0.4443], ["Ca", 0.4683, 0.5637, 0.6472], ["O", 0.1236, 0.7066, 0.473], ["Al", 0.2753, 0.6637, 0.2797], ["O", 0.2326, 0.6407, 0.3443], ["Ca", 0.7322, 0.3235, 0.8005], ["O", 0.893, 0.1765, 0.2767], ["Ca", 0.6183, 0.0445, 0.5956], ["O", 0.9628, 0.4464, 0.3332], ["Ca", 0.5308, 0.1819, 0.4544], ["O", 0.292, 0.9449, 0.8026], ["O", 0.5189, 0.3351, 0.4158], ["Al", 0.3133, 0.4538, 0.3266], ["O", 0.3698, 0.5767, 0.2789], ["O", 0.7173, 0.8924, 0.2259], ["O", 0.7693, 0.2626, 0.7225], ["Al", 0.8786, 0.9304, 0.8567], ["O", 0.585, 0.2311, 0.2843], ["Ca", 0.2655, 0.8817, 0.4187], ["Al", 0.6577, 0.5119, 0.7373], ["O", 0.6032, 0.0677, 0.6789], ["Al", 0.4168, 0.4814, 0.7581], ["O", 0.6284, 0.7215, 0.4853], ["Al", 0.4713, 0.3266, 0.6645], ["O", 0.3821, 0.2525, 0.5278], ["O", 0.2734, 0.6507, 0.6522], ["Al", 0.709, 0.8151, 0.5854], ["O", 0.2882, 0.2161, 0.6468], ["O", 0.1223, 0.7517, 0.5895], ["O", 0.7553, 0.1938, 0.8635], ["O", 0.9205, 0.2328, 0.4826], ["Ca", 0.3359, 0.6415, 0.418], ["Ca", 0.159, 0.8004, 0.7483], ["Ca", 0.2044, 0.2521, 0.579], ["Ca", 0.9612, 0.2676, 0.8542], ["O", 0.2106, 0.6037, 0.8586], ["Ca", 0.3568, 0.7893, 0.8256], ["O", 0.9466, 0.5963, 0.6609], ["O", 0.6714, 0.6368, 0.6997], ["Al", 0.0998, 0.985, 0.7034], ["O", 0.3893, 0.6821, 0.4996], ["O", 0.6403, 0.0681, 0.4395], ["Al", 0.7972, 0.6243, 0.5371], ["Ca", 0.8069, 0.0049, 0.3626], ["O", 0.728, 0.4443, 0.3396], ["O", 0.7037, 0.9951, 0.7627], ["O", 0.169, 0.3183, 0.2255], ["Ca", 0.2389, 0.7016, 0.5362], ["Al", 0.0004, 0.5971, 0.6015], ["O", 0.7574, 0.324, 0.464], ["Ca", 0.5566, 0.8847, 0.4913], ["Ca", 0.904, 0.0628, 0.5183], ["O", 0.5289, 0.1701, 0.7974], ["O", 0.9896, 0.8842, 0.8659], ["Ca", 0.5573, 0.8041, 0.2841], ["O", 0.7512, 0.8937, 0.8958], ["O", 0.7364, 0.2648, 0.619], ["Ca", 0.6134, 0.7656, 0.7522], ["Ca", 0.0668, 0.8963, 0.5719], ["Al", 0.4188, 0.0638, 0.8382], ["Ca", 0.4401, 0.0345, 0.7336], ["Ca", 0.6253, 0.5867, 0.3351], ["Al", 0.7928, 0.2061, 0.4442], ["O", 0.3901, 0.8204, 0.2685], ["Ca", 0.6491, 0.9734, 0.8471], ["Al", 0.8188, 0.8407, 0.2518], ["Al", 0.652, 0.2479, 0.675], ["Ca", 0.1759, 0.1743, 0.8197], ["O", 0.8536, 0.2035, 0.386], ["O", 0.475, 0.1759, 0.6605], ["O", 0.4197, 0.4772, 0.5186], ["Ca", 0.9706, 0.6328, 0.2391], ["O", 0.622, 0.3754, 0.6975], ["O", 0.5121, 0.7532, 0.8261], ["O", 0.2235, 0.2019, 0.4418], ["Ca", 0.3896, 0.3951, 0.4408], ["O", 0.7325, 0.7942, 0.3091], ["O", 0.1081, 0.0575, 0.5202], ["O", 0.5515, 0.1408, 0.537], ["O", 0.6526, 0.484, 0.5204], ["O", 0.1636, 0.6119, 0.7555], ["O", 0.8266, 0.4257, 0.2474], ["Al", 0.3161, 0.0938, 0.6426], ["O", 0.4128, 0.896, 0.5598], ["O", 0.411, 0.5267, 0.378], ["Ca", 0.8572, 0.7302, 0.6653], ["O", 0.8415, 0.9284, 0.4439], ["Ca", 0.8968, 0.0022, 0.7559], ["Ca", 0.7792, 0.2522, 0.3195], ["O", 0.2385, 0.9757, 0.6884], ["O", 0.2591, 0.4252, 0.6205], ["O", 0.1126, 0.1095, 0.7389], ["H", 0.138, 0.2781, 0.1938], ["H", 0.7228, 0.9241, 0.1929], ["H", 0.8458, 0.1117, 0.2525], ["H", 0.7332, 0.6252, 0.2311], ["H", 0.6946, 0.1821, 0.8886], ["H", 0.3468, 0.165, 0.8978], ["H", 0.1505, 0.2653, 0.913], ["H", 0.4918, 0.441, 0.8793]]}, "definitions": "The barrier for holes is the channel's valence edge less the insulator's, and that for electrons is the insulator's conduction edge less the channel's. By our own rule, the glass's valence edge passes over one filled level for every 20 anions, which in oxides usually puts it 0.2 to 0.7 eV under the highest, and with nitrogen can put it further. Its conduction edge passes over up to as many empty levels that are spread over fewer than ten atoms.", "run_times": ["r²SCAN and HSE06 on the channel in our DFT code, 2 runs (3 to 12 atoms): 17 to 235 s each on 16 vCPUs (AMD EPYC, Intel Xeon).", "melt, quench and vibrations of the glass with PET-MAD, 6 runs (121 atoms): 2,445 to 3,901 s each on 4 vCPUs (AMD EPYC).", "r²SCAN relaxation of the glass in our DFT code, 6 runs (121 atoms): 90 to 848 s each on 16 vCPUs (AMD EPYC).", "levels of the glass in our DFT code, once with HSE06 and twice with dielectric-dependent PBE0, 6 runs (121 atoms): 281 to 535 s each on 16 vCPUs (AMD EPYC, Intel Xeon).", "melt and quench of the film with PET-MAD, 16 runs (177 atoms): 2,945 to 3,987 s each on 4 vCPUs (AMD EPYC).", "relaxation of the sheet on the film with PET-MAD and D3, 16 runs (213 atoms): 524 to 851 s each on 4 vCPUs (AMD EPYC, Intel Xeon).", "r²SCAN+rVV10 relaxation of the stack in our DFT code, 15 runs (213 atoms): 108 to 261 s each on 16 vCPUs (AMD EPYC, Intel Xeon).", "r²SCAN+rVV10 relaxation of the stack in our DFT code, with no result as it stopped with an error, 2 runs: 230 to 314 s each on 16 vCPUs (AMD EPYC)."]}